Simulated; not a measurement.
{"step": "SiF3* → SiF2* + F*", "face": "CoSi₂(111)", "about": "Part of a network of reactions for the thermal atomic layer deposition of CoSi2 on itself. The slab was cut from the crystal at rev-vdW-DF2's lattice (a = 5.349 Å), and is 10.7 Å thick, with its lowest 50% of atoms held and Si outermost. In rev-vdW-DF2 it had the lowest surface energy of 18 endings of 9 low-index faces that aren't polar, each in its smallest cell, at chemical potentials midway between those of the film's equilibria with its two neighbouring solids. In rev-vdW-DF2's tests of this slab with Cl, CO and an adatom, a finer k-mesh than the energies' moved an energy of adsorption by up to 0.02 eV (1.6%), a wider cell (where the site was the same) by 0.01 eV (1.2%), and more held layers by 0.09 eV (7.5%), where the percentages are of those energies' mean size.", "method": "Plane-wave PAW DFT in our DFT code. rev-vdW-DF2 made the structures and vibrations, from starts that learned potentials proposed, and r²SCAN+rVV10, optB88-vdW and RPBE are single points on those structures. optB88-vdW is close kin to rev-vdW-DF2, so their agreement shows little, and RPBE has no dispersion, so it binds large fragments too weakly. A star marks what is adsorbed. Each fragment is alone in its cell on a clean face, where a film that grows is crowded and rough. Energies are electronic, with no zero-point energy unless they say so. The slab is Co36Si72, with its lowest 54 atoms held, in a cell of 1.12 nm² by 27.5 Å, with a dipole correction. Its k-mesh is 2×2 shifted for structures and 3×3 shifted for energies, which are extrapolated from a Gaussian smearing of 0.2 eV. Each energy had a search for lower electronic states. rev-vdW-DF2's also tested for a magnet, and the other methods have spin only where it found one. Wavenumbers are with the slab held still, so by the reduced mass the stretch of a bond to one of its atoms is too low, by up to about half where that atom is much the lighter. Reactants and products are each at their lowest found, and apart, from runs that aren't among those timed here. Atoms count as bonded within 1.22 times the sum of their covalent radii plus 0.1 Å, and hollows of different stacking aren't told apart.", "search": "The learned potential PET-MAD began 18 scans and 40 guesses with the bonds half made, and refined the lowest, which it also tried at 24 other places. Another learned potential climbed from 32 copies of the lowest tops. DFT tried 1 of the lowest paths, and a lower one may exist. Moves between sites and conformers are taken to be faster than the step. One calculator jumped between all these structures, which is the likely cause of any warning on its trajectory's energy.", "known_errors": ["Against 15 barriers of small molecules on Ru, Rh, Ir and NiAl, derived from measurements (three are those of functionals that match molecular beams, one of them RPBE), the mean absolute error was 0.41 eV (46% of the mean size) in rev-vdW-DF2, 0.50 (55%) in r²SCAN+rVV10, 0.35 (39%) in optB88-vdW and 0.16 (18%) in RPBE. On average rev-vdW-DF2 put the 7 from the gas 0.56 eV (77%) too low, the 5 splittings on the surface 0.29 eV (31%) too low and the 3 recombinations 0.28 eV (22%) too high. In rev-vdW-DF2, 29 differences between them of over 0.2 eV (0.87 on average) were 58% off, and 86% had the right sign. So rev-vdW-DF2 missed our pass mark (0.2 eV and 25%, with differences under 50% off and 85% right in sign). RPBE met it. Trends between faces are barely tested. No measured case had a halogen, a precursor or a large ligand, or was on Mo or a silicide.", "A random 162 steps were searched again on PET-MAD alone, about three times as hard and from another seed. In rev-vdW-DF2 its top was over 0.1 eV lower (about 14% of a typical barrier) in 24, and that much higher in 11. Only 10 of the lower ones were converged saddles that lead to the products, and those were at most 0.5 eV lower.", "As a test of the program alone, VASP made r²SCAN+rVV10 single points on the same structures for 1099 steps of smaller fragments without spin. Its barriers differed from our DFT code's by a mean 0.004 eV (0.6% of their mean size), and by at most 0.03."], "outcome": "The top is a saddle that was converged on DFT's forces, with a negative curvature along its mode. DFT relaxations from its two sides gave the structures before and after it. Those could stop at 0.05 eV/Å, so either may be a shelf and no true minimum.", "top_above_the_reactants_eV": {"rev-vdW-DF2": 0.67, "r²SCAN+rVV10": 0.67, "optB88-vdW": 0.7, "RPBE": 0.7, "range": "0.03 eV, 4% of their mean size (0.03 eV without RPBE)"}, "reaction_energy_eV": {"rev-vdW-DF2": 0.54, "r²SCAN+rVV10": 0.5, "optB88-vdW": 0.57, "RPBE": 0.52, "range": "0.07 eV, 13% of their mean size (0.07 eV without RPBE)", "signs": "agree"}, "rates": {"about": "By transition-state theory, at kT/h over the highest in free energy of the top and the two sides, with no tunnelling, diffusion or count of equivalent paths. Where two fragments meet, a constant is per site, and is to be multiplied by both coverages. The adsorbate's atoms vibrate harmonically on a rigid slab, with imaginary modes and those under 50 cm⁻¹ raised to that, which understates the entropy of what is loosely bound.", "°C": [200, 300, 400], "forward": {"rev-vdW-DF2_zero_point_change_to_the_top_eV": -0.03, "rev-vdW-DF2_prefactor_over_the_top_at_300_°C_per_s": "2.4e+12", "log10_rate_constant_per_s": {"rev-vdW-DF2": [5.5, 6.7, 7.6], "r²SCAN+rVV10": [5.5, 6.7, 7.6], "optB88-vdW": [5.2, 6.5, 7.4], "RPBE": [5.2, 6.5, 7.4], "range": [0.3, 0.2, 0.2], "range_without_RPBE": [0.3, 0.2, 0.2]}}, "backward": {"rev-vdW-DF2_zero_point_change_to_the_top_eV": -0.01, "rev-vdW-DF2_prefactor_over_the_top_at_300_°C_per_s": "2.0e+12", "log10_rate_constant_per_s": {"rev-vdW-DF2": [10.9, 11.2, 11.4], "r²SCAN+rVV10": [10.5, 10.8, 11.1], "optB88-vdW": [11.0, 11.2, 11.4], "RPBE": [10.5, 10.8, 11.0], "range": [0.5, 0.4, 0.4], "range_without_RPBE": [0.5, 0.4, 0.3]}}}, "in_rev-vdW-DF2": {"apart": {"SiF3*": "Si to 1 Co and 3 Si", "F*": "F to 1 Si", "SiF2*": "Si to 1 Co and 1 Si"}, "along_the_path": {"before": {"eV_against_the_top_on_the_structures_mesh": -0.67, "parting_F1–Si2_Å": 1.61, "bonded": "Si to 1 Co and 3 Si"}, "top": {"eV_against_the_top_on_the_structures_mesh": 0.0, "parting_F1–Si2_Å": 2.44, "bonded": "F to 1 Si; Si to 1 Co and 2 Si"}, "after": {"eV_against_the_top_on_the_structures_mesh": -0.06, "parting_F1–Si2_Å": 3.05, "bonded": "F to 1 Si; Si to 1 Co and 1 Si"}}, "at_the_top": {"bonds_to_the_slab_Å": {"F1–Si(s)": [1.68], "Si2–Co(s)": [2.16], "Si2–Si(s)": [2.55, 2.78]}, "own_bonds_Å": {"Si2–F3": 1.6, "Si2–F4": 1.6}, "bader_charge_e": -0.62, "bader_charges_e": {"F1": -0.86, "Si2": 1.93, "F3": -0.84, "F4": -0.84}, "work_function_eV": {"clean": 5.15, "with_it": 5.47}, "d_band_centre_of_the_bonded_atoms_when_clean_eV": -1.26, "largest_move_of_a_slab_atom_Å": 0.23, "wavenumbers_cm-1": "96i 56 90 109 168 182 205 244 378 536 842 879", "structure_Å": "F1 0.00 0.00 1.78; Si2 -1.67 1.77 1.66; F3 -2.68 1.30 2.81; F4 -0.52 2.49 2.50; Si(s) 0.01 0.19 0.11; Co(s) -1.91 1.37 -0.45; Si(s) -1.99 3.69 0.01"}}, "run_times": ["a search for a fragment's poses with the learned potential PET-MAD (112 atoms): 681 s on 16 vCPUs (AMD EPYC).", "a search for a step's saddles with the learned potential PET-MAD (112 atoms): 1,081 s on 16 vCPUs (AMD EPYC).", "rev-vdW-DF2 search for a saddle and its ends in our DFT code, with the learned potential PET-MAD choosing the steps (112 atoms): 404 s on 16 vCPUs (AMD EPYC).", "rev-vdW-DF2 relaxation of a slab in our DFT code (108 atoms): 32 s on 16 vCPUs (AMD EPYC).", "rev-vdW-DF2 single point on a slab in our DFT code, with a search for lower electronic states, 3 runs (108 to 112 atoms): 19 to 361 s each on 16 vCPUs (AMD EPYC).", "r²SCAN+rVV10 single point on a slab in our DFT code, with a search for lower electronic states, 2 runs (108 to 112 atoms): 115 to 181 s each on 16 vCPUs (AMD EPYC).", "optB88-vdW single point on a slab in our DFT code, with a search for lower electronic states, 2 runs (108 to 112 atoms): 45 to 55 s each on 16 vCPUs (AMD EPYC).", "RPBE single point on a slab in our DFT code, with a search for lower electronic states, 2 runs (108 to 112 atoms): 34 to 47 s each on 16 vCPUs (AMD EPYC).", "searches for saddles and their ends with a learned potential, and not DFT (112 atoms): 8 s on one shared H100.", "rev-vdW-DF2 force constants of an adsorbate by finite differences in our DFT code (112 atoms): 367 s on 16 vCPUs (AMD EPYC)."]}